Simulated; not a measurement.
{"formula": "Pd4CuGa", "space_group": "Cmmm", "property": "plasma frequency and Fermi velocity", "method": {"name": "r²SCAN", "program": "The DFT code and BoltzTraP2 26.3.1", "known_error": "In our tests on 28 metals, its plasma frequencies missed the measured ones by 13% in the median and were mostly too high, most of all in the magnets Fe and FeSn, at 1.7 and 2.6 times the measured."}, "notes": ["BoltzTraP2 interpolated the bands from 2746 irreducible k-points. The sums over the Fermi surface are at 300 K, without spin–orbit coupling. The plasma frequency is Drude's, unscreened. All electrons are taken to have one mean free path λ, which isn't calculated. Correlations that make electrons heavier are left out."], "structure": {"cell": {"a": 4.076, "b": 10.214, "c": 4.065}, "sites": [["Pd", "4i", 0, 0.3455, 0], ["Pd", "4j", 0, 0.1545, 0.5], ["Cu", "2a", 0, 0, 0], ["Ga", "2c", 0.5, 0, 0.5]], "relaxed_in": "r²SCAN", "starting_structure": "a calculated one from the Open Quantum Materials Database"}, "values": {"plasma_frequency_eV": 5.55, "rms_fermi_velocity_1e5_m_per_s": 7.15, "resistivity_times_mean_free_path_1e-16_ohm_m2": 12.1, "lowest_plasma_frequency_eV": 4.77, "highest_plasma_frequency_eV": 6.24, "resistivity_times_mean_free_path_along_best_axis_1e-16_ohm_m2": 9.91, "resistivity_times_mean_free_path_along_worst_axis_1e-16_ohm_m2": 15.1}, "ground_state": {"method": "r²SCAN", "program": "dft", "energy_above_hull_meV_per_atom": 0, "magnetic_order": "none"}, "notes_on_the_results": {"notes": ["The plasma frequency is 6.24 eV along a, 5.54 along b and 4.77 along c, with a root mean square of 5.55. On their own k-mesh, these sums have 0.33 states per eV and atom at the Fermi level.", "The resistivity times λ is 9.91 × 10⁻¹⁶ Ω m² along a, 12.4 along b and 15.1 along c, with a harmonic mean of 12.1."]}, "run_times": {"this_property": ["r²SCAN single point with band energies, 4 runs (6 atoms, 512 k-points): from 20 s to 23 s (both of those: bands at 320 k-points) on 4 vCPUs (AMD EPYC), summing to 86 s.", "r²SCAN single point with band energies, 4 runs (6 atoms, 512 k-points): from 10 s (bands at 396 k-points) to 16 s (bands at 1,373 k-points) on 16 vCPUs (AMD EPYC), summing to 51 s.", "BoltzTraP2, band interpolation and Boltzmann transport, 4 runs (6 atoms, 5 bands): from 12 s (161 irreducible k-points) to 59 s (2,746 irreducible k-points) on 4 vCPUs (AMD EPYC), summing to 1.7 min.", "Together these used 26 vCPU-minutes."]}}